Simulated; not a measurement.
{"formula": "Ca2NbPt3Ge4", "space_group": "P-4m2", "property": "electric field gradients and quadrupole couplings", "method": {"name": "r²SCAN", "program": "dft", "known_error": "These runs use's own PAW data, which differ from the ground state's."}, "notes": ["The gradients are for atoms at rest. Vzz is the tensor's principal value of largest size. A coupling is the size of eQVzz/h, for the isotope's tabulated quadrupole moment Q (Stone, IAEA, INDC(NDS)-0833, 2021). A site's number counts its element's sites in the structure's order.", "Spin–orbit coupling is left out, which can move the gradients at and beside Pt. In our tests it moved some heavy elements' by next to nothing, and Bi's in Bi₂Se₃ by over half."], "caution": "Some of these results are doubtful; see the notes after them.", "values": {"sites": {"Ca": {"Vzz_1e21_V_per_m2": 0.9, "asymmetry": 0.61, "isotope": "43Ca", "quadrupole_coupling_size_MHz": 0.889, "highest_NQR_line_MHz": 0.183}, "Nb": {"Vzz_1e21_V_per_m2": 1.64, "asymmetry": 0.0, "isotope": "93Nb", "quadrupole_coupling_size_MHz": 12.7, "highest_NQR_line_MHz": 2.11}, "Pt1": {"Vzz_1e21_V_per_m2": 15.9, "asymmetry": 0.0, "Vzz_axis": "along c"}, "Pt2": {"Vzz_1e21_V_per_m2": -14.5, "asymmetry": 0.21, "Vzz_axis": "along c (towards a neighbouring Ge)"}, "Ge1": {"Vzz_1e21_V_per_m2": -8.16, "asymmetry": 0.0, "isotope": "73Ge", "quadrupole_coupling_size_MHz": 38.7, "highest_NQR_line_MHz": 6.45}, "Ge2": {"Vzz_1e21_V_per_m2": -8.43, "asymmetry": 0.0, "isotope": "73Ge", "quadrupole_coupling_size_MHz": 40.0, "highest_NQR_line_MHz": 6.66}, "Ge3": {"Vzz_1e21_V_per_m2": 11.2, "asymmetry": 0.8, "isotope": "73Ge", "quadrupole_coupling_size_MHz": 53.3, "highest_NQR_line_MHz": 8.4}}}, "structure": {"cell": {"a": 4.176, "c": 10.976}, "sites": [["Ca", "2g", 0, 0.5, 0.2555], ["Nb", "1a", 0, 0, 0], ["Pt", "1b", 0.5, 0.5, 0], ["Pt", "2g", 0, 0.5, 0.627], ["Ge", "1c", 0.5, 0.5, 0.5], ["Ge", "1d", 0, 0, 0.5], ["Ge", "2g", 0, 0.5, 0.8563]], "relaxed_in": "r²SCAN", "starting_structure": "a calculated one from the Alexandria database"}, "ground_state": {"method": "r²SCAN", "program": "dft", "energy_above_hull_meV_per_atom": 57, "magnetic_order": "none"}, "notes_on_the_results": {"notes": ["By Löwdin's projections in the DFT code, Pt1's d orbitals hold 8.94 electrons, and dxy + dx²−y² − (dxz + dyz)/2 − dz² is −0.05, with z along the axis of Vzz; Pt2's d orbitals hold 9.00 electrons, and dxy + dx²−y² − (dxz + dyz)/2 − dz² is −0.04, with z along the axis of Vzz. These counts move charge from anions to cations, so they compare only between sites with like neighbours, and to about 0.03 electron. A positive imbalance makes Vzz more positive, but uneven p orbitals, which aren't counted, often outweigh it.", "The gradient at Pt1 and Pt2 is what is left of large parts that cancel.", "At Ca, Nb, Ge1, Ge2 and Ge3, a coarser mesh of k-points may change the gradient by up to a quarter, or by 0.04 × 10²¹ V/m² where it is small.", "We haven't compared a gradient at Pt1 and Pt2 with measurement, so the known error doesn't cover it."]}, "run_times": {"this_property": ["r²SCAN single point with electric field gradients (10 atoms, 1,960 k-points): 2.0 min on 4 vCPUs (Intel Xeon).", "r²SCAN single point with electric field gradients on a coarser k-mesh as a check (10 atoms, 968 k-points): 1.7 min on 4 vCPUs (Intel Xeon).", "r²SCAN single point (10 atoms, 432 k-points): 42 s on 4 vCPUs (AMD EPYC).", "Together these used 18 vCPU-minutes."]}}